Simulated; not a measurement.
{"material": "amorphous Si₇₃Ca₁₅Al₁₂ oxynitride with 69% N", "family": "silicate glasses and oxynitrides", "design": {"base": "Si", "second": "Al", "second_percent": 12, "third": "Ca", "third_percent": 15, "fourth": null, "fourth_percent": 0, "nitrogen": 69}, "nominal_atomic_percent": {"Al": 5.15, "Ca": 6.44, "N": 39.4, "O": 17.7, "Si": 31.32}, "method": "One cell of this glass, which learned potentials quenched from the melt and DFT then relaxed. One cell's values scatter about the glass's. Springs kept the hot anions from pairing. So fast a quench leaves more disorder than a real glass has, and the composition may really crystallise or unmix. VASP then calculated the cells in r²SCAN+rVV10 at one k-point, without spin. A cell counts as relaxed if no force is over 0.15 eV/Å. A learned potential proposes how the ions follow a strain or a field, and directions in which it slides are pinned. That can leave one cell's modulus a fifth too high. The moduli are Voigt's averages, an upper bound. Neighbours are counted within 1.32 times the cation's usual distance to its three nearest anions, and their means are over the cations. The mean bond length averages each kind of bond's median. The formation energy is from the elements' crystals and molecules, whose runs had their own cutoff and k-meshes, with no correction. The electrons' responses are plain r²SCAN's. The spectrum is of independent electrons on a finer mesh, with the empty bands raised by HSE06's shift. Tauc's line is fitted where α is 30,000 to 200,000 per cm, and no gap is given where it ends well below the cells' lowest transitions. The index is at 633 nm, from ε∞ in a finite field, with that spectrum's dispersion.", "check_against_measurements": {"summary": "Against measurements on dense films and bulk glasses of oxides and oxynitrides, this method's mean error, and its root-mean-square error in a change, were: density 1% low and 5% (45 cases); Young's modulus 18% low and 21% (29 cases); index 1% high and 3% (34 cases); dielectric constant κ 3% low and 37% (76 cases); Tauc gap 13% low and 23% (31 cases, and 1 with no value). Over amorphous materials of all sorts, they were 1% high and 2% for 50 bond lengths, and 1% high and 13% for 53 coordination numbers. No formation energy or thermal conductivity was compared.", "properties": {"density": {"bar": "met", "least_change_taken_as_resolved": "12%"}, "Young's modulus": {"bar": "missed, with an error in a change of 21% (23% among films), against a bar of 11% and 64% for predicting no change", "least_change_taken_as_resolved": "26%"}, "refractive index": {"bar": "missed, with an error in a change of 4.1% among films, against a bar of 3.5% and 19% for predicting no change", "least_change_taken_as_resolved": "7%"}, "dielectric constant κ": {"bar": "missed, with an error in a change of 37% (45% among films), against a bar of 15% and 90% for predicting no change", "least_change_taken_as_resolved": "45%"}, "Tauc gap": {"bar": "missed, with an error in a change of 23%, against a bar of 9% and 39% for predicting no change", "least_change_taken_as_resolved": "26%"}, "mean bond length": {"bar": "missed, with an error in a change of 2.7% among films, against a bar of 2% and 22% for predicting no change", "least_change_taken_as_resolved": "4%"}, "mean coordination number": {"bar": "missed, with an error in a change of 13% (15% among films), against a bar of 10% and 69% for predicting no change", "least_change_taken_as_resolved": "17%"}}}, "atoms_in_the_cell": {"Al": 5, "Ca": 7, "N": 39, "O": 18, "Si": 31}, "density_g_per_cm3": 2.897, "youngs_modulus_gpa": 164.565, "mean_coordination": 4.209, "mean_bond_length_angstrom": 1.865, "formation_energy_ev_per_atom": -1.752, "static_dielectric_constant": 8.005, "refractive_index": 1.89, "tauc_gap_ev": 4.712, "bulk_modulus_gpa": 118.06, "shear_modulus_gpa": 64.908, "electronic_dielectric_constant": 3.478, "hse06_gap_between_levels_at_gamma_ev": 4.11, "failures": [], "structure_from_the_learned_potential": {"cubic_cell_side_angstrom": 10.677, "positions_angstrom": {"Al": [[8.863, 0.642, 9.391], [1.604, 1.796, 3.404], [6.4, 0.757, 7.635], [0.362, 7.033, 9.412], [2.959, 9.307, 9.983]], "Ca": [[9.667, 7.384, 2.582], [0.827, 7.049, 5.776], [3.338, 0.225, 7.273], [4.081, 3.244, 8.486], [6.461, 5.506, 6.207], [7.46, 4.939, 2.911], [6.011, 1.313, 10.502]], "N": [[3.244, 6.882, 6.125], [8.152, 4.443, 7.588], [1.444, 5.358, 2.471], [9.275, 9.818, 5.679], [0.424, 1.255, 4.763], [6.161, 1.225, 5.909], [10.54, 1.443, 9.44], [6.089, 3.718, 9.539], [1.229, 2.847, 0.861], [8.042, 7.438, 7.412], [5.57, 1.507, 3.552], [6.824, 9.632, 7.549], [3.461, 8.854, 8.364], [10.297, 5.599, 6.942], [0.997, 8.187, 1.838], [0.976, 8.818, 9.886], [3.441, 8.275, 3.374], [7.084, 5.78, 0.545], [9.32, 9.729, 8.545], [8.45, 8.383, 0.96], [5.879, 3.643, 1.815], [3.773, 4.36, 0.133], [2.025, 0.176, 0.176], [9.573, 5.013, 1.565], [3.07, 3.171, 2.891], [4.019, 1.774, 1.084], [10.403, 0.035, 1.076], [5.934, 7.845, 2.07], [2.454, 0.262, 2.884], [3.418, 6.975, 0.897], [6.719, 9.738, 4.242], [3.956, 5.584, 4.061], [0.837, 0.026, 7.27], [3.935, 10.258, 5.146], [7.679, 1.709, 8.54], [8.34, 1.521, 4.245], [4.077, 9.58, 0.859], [1.387, 5.982, 10.512], [9.377, 6.266, 9.571]], "O": [[8.657, 3.696, 10.139], [5.44, 7.126, 7.612], [3.423, 6.076, 8.727], [1.318, 9.37, 4.902], [7.981, 0.351, 0.335], [7.891, 7.091, 3.835], [2.198, 2.173, 8.065], [4.422, 4.365, 6.601], [8.984, 9.894, 2.959], [2.013, 4.516, 5.102], [6.379, 8.048, 9.871], [10.403, 2.709, 7.148], [6.786, 3.817, 4.726], [5.62, 7.437, 4.831], [0.47, 7.927, 7.73], [0.101, 2.944, 3.047], [9.509, 3.765, 5.075], [4.93, 1.068, 8.565]], "Si": [[1.728, 6.751, 1.362], [8.812, 9.993, 1.289], [3.242, 0.274, 1.377], [2.62, 4.711, 3.522], [7.62, 3.361, 8.885], [3.416, 5.167, 5.72], [8.298, 10.43, 4.328], [3.069, 5.839, 10.295], [2.936, 3.144, 1.02], [6.76, 2.229, 4.678], [0.849, 9.482, 0.783], [5.43, 0.182, 4.742], [4.825, 2.536, 2.492], [2.77, 9.742, 4.07], [6.627, 8.091, 3.679], [6.598, 8.099, 8.246], [8.456, 9.197, 7.182], [4.045, 7.217, 4.559], [0.293, 9.437, 8.386], [0.647, 1.276, 0.201], [0.298, 4.137, 1.806], [4.271, 8.171, 1.79], [9.832, 2.332, 4.375], [8.968, 6.056, 7.929], [0.684, 1.699, 7.985], [9.659, 4.074, 6.691], [8.747, 5.209, 0.079], [5.797, 4.45, 0.335], [7.017, 7.564, 0.645], [0.269, 10.474, 5.649], [3.814, 7.385, 7.756]]}}, "structure_relaxed_by_dft": {"cubic_cell_side_angstrom": 10.672, "positions_angstrom": {"Al": [[8.862, 0.638, 9.392], [1.61, 1.792, 3.41], [6.389, 0.756, 7.642], [0.371, 7.037, 9.425], [2.964, 9.32, 9.967]], "Ca": [[9.668, 7.369, 2.616], [0.84, 7.06, 5.783], [3.334, 0.244, 7.27], [4.082, 3.252, 8.479], [6.481, 5.521, 6.184], [7.471, 4.905, 2.906], [6.016, 1.329, 10.502]], "N": [[3.245, 6.882, 6.132], [8.15, 4.435, 7.577], [1.435, 5.357, 2.485], [9.274, 9.813, 5.684], [0.419, 1.248, 4.749], [6.145, 1.229, 5.919], [10.532, 1.453, 9.432], [6.086, 3.719, 9.533], [1.227, 2.872, 0.837], [8.033, 7.436, 7.415], [5.563, 1.497, 3.553], [6.822, 9.631, 7.559], [3.471, 8.869, 8.344], [10.273, 5.602, 6.889], [0.982, 8.184, 1.829], [0.999, 8.817, 9.879], [3.437, 8.278, 3.366], [7.08, 5.774, 0.548], [9.328, 9.731, 8.547], [8.464, 8.36, 0.968], [5.881, 3.631, 1.811], [3.784, 4.361, 0.128], [2.024, 0.196, 0.168], [9.566, 5.017, 1.564], [3.066, 3.169, 2.883], [4.014, 1.78, 1.081], [10.394, 0.039, 1.068], [5.936, 7.85, 2.072], [2.46, 0.262, 2.882], [3.421, 6.954, 0.917], [6.718, 9.73, 4.246], [3.947, 5.583, 4.06], [0.84, 0.033, 7.27], [3.928, 10.247, 5.156], [7.669, 1.702, 8.55], [8.33, 1.512, 4.243], [4.064, 9.57, 0.851], [1.385, 5.972, 10.52], [9.389, 6.25, 9.553]], "O": [[8.646, 3.698, 10.132], [5.442, 7.107, 7.617], [3.416, 6.087, 8.729], [1.319, 9.365, 4.902], [7.972, 0.337, 0.338], [7.872, 7.066, 3.837], [2.191, 2.191, 8.051], [4.446, 4.374, 6.598], [8.989, 9.877, 2.961], [2.02, 4.484, 5.118], [6.368, 8.029, 9.875], [10.385, 2.7, 7.117], [6.774, 3.814, 4.723], [5.608, 7.438, 4.837], [0.456, 7.911, 7.735], [0.104, 2.933, 3.03], [9.5, 3.769, 5.039], [4.92, 1.075, 8.572]], "Si": [[1.726, 6.747, 1.374], [8.817, 9.977, 1.292], [3.242, 0.277, 1.369], [2.613, 4.701, 3.528], [7.615, 3.357, 8.877], [3.423, 5.165, 5.721], [8.295, 10.418, 4.329], [3.066, 5.837, 10.299], [2.934, 3.152, 1.015], [6.749, 2.221, 4.682], [0.852, 9.486, 0.78], [5.424, 0.179, 4.75], [4.826, 2.531, 2.495], [2.773, 9.739, 4.067], [6.618, 8.085, 3.681], [6.591, 8.096, 8.247], [8.453, 9.19, 7.193], [4.033, 7.221, 4.556], [0.303, 9.431, 8.385], [0.643, 1.29, 0.198], [0.298, 4.142, 1.798], [4.271, 8.165, 1.787], [9.825, 2.325, 4.358], [8.972, 6.053, 7.914], [0.674, 1.708, 7.978], [9.645, 4.071, 6.662], [8.743, 5.212, 0.074], [5.792, 4.445, 0.335], [7.019, 7.555, 0.654], [0.267, 10.47, 5.648], [3.817, 7.387, 7.753]]}}, "run_times": ["melt and quench on the learned potential PET-MAD-S 1.6 (with VASP's single points, to correct its pressure), 6 runs (98 to 100 atoms): 5,973 to 8,558 s each on 4 vCPUs (AMD EPYC).", "r²SCAN+rVV10 relaxation in VASP, 6 runs (98 to 100 atoms): 262 to 1,147 s each on 16 vCPUs (AMD EPYC, Intel Xeon).", "r²SCAN response to a field in VASP, 4 runs (98 to 100 atoms): 776 to 1,429 s each on 16 vCPUs (AMD EPYC, Intel Xeon).", "r²SCAN+rVV10 force constants in VASP, 4 runs (98 to 100 atoms): 511 to 757 s each on 16 vCPUs (AMD EPYC).", "r²SCAN+rVV10 elastic constants in VASP, 6 runs (98 to 100 atoms): 578 to 1,106 s each on 16 vCPUs (AMD EPYC, Intel Xeon).", "HSE06 levels in VASP, 4 runs (98 to 100 atoms): 126 to 165 s each on 16 vCPUs (AMD EPYC, Intel Xeon).", "r²SCAN optical spectrum in VASP, 4 runs (98 to 100 atoms): 466 to 779 s each on 16 vCPUs (AMD EPYC, Intel Xeon)."]}